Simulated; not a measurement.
{"formula": "Bi3TaO7", "space_group": "P-1", "property": "Seebeck coefficient against doping and temperature", "of": {"carriers": "electrons"}, "method": {"name": "Boltzmann equation at a constant relaxation time, on HSE06's bands with spin–orbit coupling, as our own script fitted them to its levels and r²SCAN's", "program": "The DFT code and BoltzTraP2 26.3.1", "known_error": "In our only tests with gaps over 1 eV in r²SCAN, on three oxides and TiCoSb, whose gaps reach 2.2 eV, it fell short of all 14 measured coefficients, typically by a third."}, "notes": ["BoltzTraP2 interpolated the bands from 383 k-points that symmetry leaves distinct, and misses further points near the edges by about 1 meV.", "Each mass is that of one parabolic band with as many electrons and the same conductivity or Seebeck coefficient.", "The values without an axis are for grains of all orientations side by side. In so low a symmetry the axes are the conductivity's principal ones, which are found anew at each doping and temperature.", "While one sign of carrier conducts, the coefficient depends on how the relaxation time changes with energy, and not on its length. The second set of values has scattering in proportion to the density of states, which in doped crystals missed measurements by more, nearly always falling short, and sometimes had the wrong sign.", "The highest power factor is sought among the dopings of 10¹⁷ to 10²¹ per cm³ that give the coefficient the carriers' own sign, and leave the Fermi level within 0.5 eV of the gap.", "Doping only moves the Fermi level in the static crystal's bands, which is crude at 10²¹ per cm³. Phonon drag and polarons are left out, and whether the crystal can be so doped or so heated isn't calculated.", "The remaining notes are on the crystal's structure and ground state.", "With spin–orbit coupling a gap in r²SCAN is usually too narrow, so it needn't be nearer the real one than the gap without."], "caution": "The crystal's structure or ground state is in some doubt; see the notes after the results.", "values": {"net_doping_per_cm3": [1e+18, 1e+19, 1e+20, 1e+21], "seebeck_coefficient_microvolt_per_K": {"300 K": [-695, -497, -300, -108], "600 K": [-739, -541, -342, -138], "900 K": [-758, -559, -360, -156]}, "seebeck_coefficient_with_scattering_by_density_of_states_microvolt_per_K": {"300 K": [-650, -452, -258, -89], "600 K": [-729, -531, -333, -142], "900 K": [-764, -566, -367, -171]}, "seebeck_coefficient_by_axis_microvolt_per_K": {"best conducting": {"300 K": [-695, -497, -300, -108], "600 K": [-738, -540, -341, -136], "900 K": [-754, -556, -356, -151]}, "second": {"300 K": [-704, -506, -307, -110], "600 K": [-742, -543, -344, -139], "900 K": [-761, -562, -363, -159]}, "third": {"300 K": [-677, -479, -282, -104], "600 K": [-740, -542, -344, -147], "900 K": [-767, -569, -370, -170]}}, "conductivity_over_relaxation_time_1e18_per_ohm_m_s": {"300 K": [0.012, 0.12, 1.1, 9.8], "600 K": [0.0084, 0.084, 0.83, 7.2], "900 K": [0.0065, 0.065, 0.64, 5.6]}, "conductivity_over_relaxation_time_by_axis_1e18_per_ohm_m_s": {"best conducting": {"300 K": [0.02, 0.2, 2.0, 17], "600 K": [0.015, 0.15, 1.5, 13], "900 K": [0.011, 0.11, 1.1, 9.7]}, "second": {"300 K": [0.0098, 0.098, 0.97, 8.7], "600 K": [0.0074, 0.074, 0.73, 6.4], "900 K": [0.0058, 0.058, 0.57, 5.0]}, "third": {"300 K": [0.0045, 0.044, 0.43, 3.3], "600 K": [0.003, 0.03, 0.3, 2.6], "900 K": [0.0024, 0.024, 0.24, 2.1]}}, "fermi_level_above_the_conduction_band_bottom_eV": {"300 K": [-0.15, -0.09, -0.03, 0.05], "600 K": [-0.35, -0.23, -0.11, 0.02], "900 K": [-0.57, -0.39, -0.21, -0.01]}, "conductivity_mass_in_electron_masses": {"300 K": [2.4, 2.4, 2.5, 2.9], "600 K": [3.3, 3.3, 3.4, 3.9], "900 K": [4.3, 4.3, 4.4, 5.0]}, "seebeck_mass_in_electron_masses": {"300 K": [4.8, 4.8, 4.7, 4.0], "600 K": [3.4, 3.4, 3.3, 2.7], "900 K": [2.6, 2.6, 2.5, 2.1]}, "highest_power_factor_over_relaxation_time_1e10_W_per_m_K2_s": {"300 K": 15, "600 K": 16, "900 K": 15}, "doping_at_that_power_factor_per_cm3": {"300 K": 4e+20, "600 K": 5e+20, "900 K": 6e+20}, "seebeck_coefficient_at_that_power_factor_microvolt_per_K": {"300 K": -177, "600 K": -197, "900 K": -201}, "gap_of_these_bands_eV": 3.36}, "structure": {"cell": {"a": 6.668, "b": 6.979, "c": 7.626, "alpha": 73.2, "beta": 88.99, "gamma": 75.71}, "sites": [["Bi", "2i", 0.2596, 0.4903, 0.3798], ["Bi", "2i", 0.267, 0.5361, 0.8718], ["Bi", "2i", 0.4866, 0.0135, 0.7562], ["Ta", "1a", 0, 0, 0], ["Ta", "1b", 0, 0, 0.5], ["O", "2i", 0.0894, 0.9333, 0.7672], ["O", "2i", 0.1055, 0.6987, 0.1249], ["O", "2i", 0.1008, 0.6979, 0.5294], ["O", "2i", 0.2748, 0.0418, 0.4347], ["O", "2i", 0.2743, 0.0522, 0.0319], ["O", "2i", 0.4734, 0.3346, 0.1298], ["O", "2i", 0.4743, 0.3807, 0.689]], "relaxed_in": "r²SCAN", "starting_structure": "a guess, made by putting other elements into another crystal's structure, and relaxing or resizing it with learned potentials"}, "ground_state": {"method": "r²SCAN", "program": "dft", "energy_above_hull_meV_per_atom": 0, "magnetic_order": "none"}, "notes_on_the_results": {"notes": ["The bands are r²SCAN's, corrected by a fit to HSE06's own levels at 37 k-points. Near the edges the fit misses a point that is left out of it by about 3 meV, on average.", "The bands have a gap of 3.36 eV, against a gap of 2.64 eV in r²SCAN with spin–orbit coupling.", "Within 0.3 eV of their bottom, the conduction bands have minima at a point near k = (0.27, 0.27, 0.56) (2 valleys), at the zone-boundary point k = (0, 0.5, 0) (one valley, 0.01 eV higher) and at a point near k = (−0.25, 0.5, 0.25) (2 valleys, 0.29 eV higher). Here k is in the reciprocal axes of the conventional cell. Valleys with a barrier of under 15 meV between them count as one.", "The remaining notes are on the crystal's structure and ground state.", "Learned potentials relaxed some other structures of this formula and put them higher, and DFT didn't calculate them, so one may still be lower.", "Without spin–orbit coupling, a wide gap in r²SCAN of an oxide of Bi is typically within about 10% of the measured edge of absorption."]}, "run_times": {"this_property": ["r²SCAN+SOC single point with band energies, 9 runs (22 atoms, 36 k-points): from 23 s (bands at 7 k-points) to 82 s (bands at 76 k-points) on 16 vCPUs (AMD EPYC), summing to 7.6 min.", "Gaussian-process model of a hybrid's correction to the bands, 3 runs: 2 to 3 s each on 4 vCPUs (AMD EPYC), summing to 7 s.", "HSE06+SOC single point with band energies, 3 runs (22 atoms, 12 k-points, light settings): from 82 s (bands at 9 k-points) to 1.7 min (bands at 12 k-points) on 32 vCPUs (AMD EPYC), summing to 4.5 min.", "BoltzTraP2, band interpolation and Boltzmann transport (22 atoms, 11 bands, 383 irreducible k-points): 7 s on 4 vCPUs (AMD EPYC).", "BoltzTraP2, band interpolation and search for valleys (22 atoms, 11 bands, 383 irreducible k-points): 4 s on 4 vCPUs (AMD EPYC).", "Together these used 4.4 vCPU-hours."]}}